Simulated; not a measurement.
{"formula": "MnZnAl2", "space_group": "I-4m2", "property": "Bader charges", "method": {"name": "r²SCAN, with Bader's analysis of the density", "program": "our DFT code", "known_error": "In our tests on over 100 crystals, our DFT code's and VASP's mean charges of an element differed by 0.01 e in the median, and by about 0.3 e at most, in perchlorates, where our DFT code's match a calculation with all the electrons."}, "notes": ["Sites are numbered by element in the order of the structure's list, and are given only where an element's atoms differ by 0.05 e or more.", "A Bader charge is not an oxidation state: in a salt it's usually smaller, and in an alloy it also counts how the atoms share the space.", "Our own script averages the atoms' charges, and gives any maximum of the density on a bond between two like atoms of a non-metal or metalloid to those atoms.", "Electrons between the atoms, as in an electride, count as an atom's unless the density has a maximum there.", "The remaining notes are on the crystal's structure and ground state.", "r²SCAN can give a metal moments that are too large, or that the real one lacks, and can choose the wrong order."], "structure": {"cell": {"a": 3.744, "c": 7.997}, "sites": [["Mn", "2a", 0, 0, 0], ["Zn", "2c", 0, 0.5, 0.25], ["Al", "2b", 0, 0, 0.5], ["Al", "2d", 0, 0.5, 0.75]], "relaxed_in": "r²SCAN", "starting_structure": "a calculated one from the Alexandria database"}, "values": {"mean_charges_e": {"Mn": -0.39, "Zn": -0.82, "Al": 0.61}, "charges_of_unlike_sites_e": {"Al1": 0.64, "Al2": 0.58}, "mean_basin_volumes_Å3": {"Mn": 15.5, "Zn": 16.6, "Al": 12.0}}, "ground_state": {"method": "r²SCAN", "program": "our DFT code", "energy_above_hull_meV_per_atom": 0, "magnetic_order": "antiferromagnetic"}, "run_times": {"this_property": ["Our DFT code, r²SCAN single point with Bader charges (8 atoms, 768 k-points, spin-polarised): 44 s on 4 vCPUs (AMD EPYC)."]}}